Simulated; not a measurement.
{"material": "amorphous SiO₂/largely crystalline HfO₂ with an oxide layer of 50% Sc and 50% Te", "family": "dipole layers between amorphous silica and largely crystalline hafnia", "design": {"dopant": "Sc", "codopant": "Te", "share": 50}, "added_cations_1e14_per_cm2": {"Sc": 3.63, "Te": 3.63}, "method": "Learned potentials made this structure. NEP89 quenched the two films, and PET-MAD relaxed them, and then, with every mass set to 25 u, melted the middle of the stack at 5000 K, held it at 3200 K for 4.5 ps, cooled it to 1400 K in 9 ps and then to 100 K, and relaxed it. r²SCAN at 500 eV (PAW, Γ point, dipole correction) then relaxed it for up to 12 steps, towards 0.12 eV/Å. Atoms tagged 0 stayed where the potentials put them, and those tagged 2 moved as one body. The undoped stacks' and crystalline oxides' values were calculated beforehand in the DFT code, with the same PAW files. A threshold shift is the vacuum step of a blank, which is the same stack with a layer of HfO₂, less this stack's.", "check_against_measurements": "This method missed its check: for six elements, differences between mean shifts were 0.32 V off, where 0.25 was allowed and predicting no change gives 0.44. That supports a large change's direction, and not its size. The other quantities are unchecked. Measured with Sc alone, in other stacks: −0.05 V for a whole film of its oxide, with fixed charge taken out (Adachi et al., ECS Transactions 11(4), 157, 2007). No measured shift was compared for Te.", "limits": "There is no silicon channel, gate metal or fixed charge, and the layer was put at the interface by hand. The potentials have no explicit long-range electrostatics. PET-MAD's energies favour large dipoles more than r²SCAN's do, so it probably exaggerates differences between layers. The slab's free faces can set its gap. The melt's height is fixed by an assumed volume for each oxide, which the added thickness mostly repeats.", "note": "This is one small glass. Its step scatters from glass to glass by 0.6 to 1.2 V, depending on the layer, so only the mean of many is a prediction. A state's shares are as the DFT code divides it among the atoms, and another division would give other shares.", "zero_of_the_shifts": "The blank only adds HfO₂ to HfO₂, which should shift nothing, yet its vacuum step lies 0.26 ± 0.05 V from that of the stack with no layer, for an unknown cause. So the zero of these shifts is unsure by about that much, and those from the blank were mostly more negative than the measured ones.", "threshold_shift_of_all_cells_V": {"mean": -0.511, "standard_error": 0.065, "cells": 126, "mean_from_the_stack_with_no_layer": -0.248}, "r2SCAN": {"vacuum_step_hafnia_less_silica_eV": -1.138, "slab_gap_eV": 3.427, "highest_filled_state_shares": {"O": 0.94, "Si": 0.0, "Hf": 0.06, "Te": 0.0, "Sc": 0.0}, "lowest_empty_state_shares": {"O": 0.47, "Si": 0.01, "Hf": 0.07, "Te": 0.42, "Sc": 0.03}, "threshold_shift_V": 0.222, "largest_force_left_eV_per_angstrom": 0.077, "dopants": {"Sc": {"effective_coordination_number": 4.85, "oxygen_bond_angstrom": 2.06, "share_of_its_oxygens_on_Si": 0.4, "share_of_its_oxygens_on_Hf": 0.55}, "Te": {"effective_coordination_number": 3.1, "oxygen_bond_angstrom": 1.909, "share_of_its_oxygens_on_Si": 0.18, "share_of_its_oxygens_on_Hf": 0.64}}, "Si_O_Si_bridges": 40, "oxygens_on_one_Si": 16, "O_O_bonds": 0}, "structure_from_the_learned_potentials": {"cell_angstrom": [10.5, 10.5, 30.0], "elements": "O O O O O O O O O O Si O O Si O Si O Si Si Si O O Si O Si Si O O O O O O O O O Si Si Si Si O O O O Si Si Si Si O O O O O O Si O Si Si Si O Si Si O O O Si O O O O O O O O O Hf O O Hf O O O O Hf Hf O Hf Hf O O O O O O O Hf Hf Hf O O O Hf O O O O Hf O O O O O Hf Hf O O O O Hf O O O Hf Hf O O Hf Hf O O O Hf O Hf O O Hf Hf O Hf O Hf O O O O Te O O Sc O Sc O O O Sc O Te O Te O O O O O Sc Te", "tags": "1111110101100110011011001100011111101000000011001010110101000101010000002122121222221111211211111221122111122212122222112121221122222111112122111111111111111111111111", "positions_angstrom": [[1.223, 5.032, 10.987], [1.73, 7.659, 11.085], [9.93, 8.652, 11.66], [1.011, 10.449, 10.766], [8.883, 6.306, 11.745], [1.474, 0.547, 15.257], [4.453, 9.65, 7.148], [2.449, 7.257, 17.099], [8.537, 1.467, 6.699], [8.007, 7.588, 9.987], [2.341, 6.155, 11.478], [7.376, 3.233, 5.386], [0.946, 4.693, 7.388], [8.243, 0.118, 16.239], [5.822, 10.425, 10.921], [6.876, 3.673, 9.31], [5.668, 2.308, 6.911], [5.856, 9.129, 11.923], [10.232, 0.975, 10.472], [7.638, 4.477, 6.427], [7.454, 4.783, 10.314], [6.957, 2.129, 9.836], [7.037, 1.801, 6.171], [3.736, 7.984, 9.207], [5.163, 4.83, 17.217], [0.679, 8.84, 10.647], [4.227, 7.091, 6.8], [0.634, 2.072, 6.979], [2.06, 8.692, 7.281], [4.154, 0.232, 15.38], [0.134, 2.443, 11.239], [3.699, 5.875, 10.573], [4.966, 9.374, 13.252], [9.069, 0.646, 11.553], [8.522, 0.63, 14.704], [10.15, 5.696, 7.412], [8.515, 7.936, 11.525], [1.544, 3.213, 7.717], [5.978, 0.838, 9.558], [6.539, 0.26, 5.794], [0.088, 8.867, 9.114], [5.784, 6.479, 8.776], [7.687, 3.846, 7.925], [4.573, 2.698, 8.037], [4.261, 9.232, 14.738], [4.721, 6.961, 9.943], [0.469, 8.68, 7.532], [9.09, 5.178, 6.286], [5.384, 7.765, 11.172], [5.279, 3.87, 8.952], [5.932, 3.446, 17.682], [10.352, 9.984, 6.756], [9.763, 10.359, 16.946], [2.947, 1.307, 15.678], [9.738, 0.863, 8.886], [1.453, 3.406, 10.861], [5.798, 6.813, 7.169], [8.499, 6.018, 10.135], [4.536, 1.378, 8.993], [9.944, 0.983, 7.286], [3.575, 8.362, 7.618], [7.197, 3.533, 15.299], [6.461, 5.6, 6.34], [4.976, 8.051, 15.614], [6.073, 9.755, 7.011], [2.714, 8.657, 14.698], [9.519, 5.755, 8.905], [6.605, 8.215, 6.859], [3.15, 3.108, 7.376], [6.627, 10.364, 8.426], [1.504, 2.949, 9.305], [10.481, 7.232, 7.014], [4.613, 1.423, 22.796], [9.468, 4.713, 16.184], [1.111, 8.144, 24.186], [1.108, 9.398, 22.603], [4.833, 8.119, 18.609], [6.36, 5.559, 23.086], [6.38, 5.91, 16.948], [1.113, 6.672, 22.798], [6.359, 4.184, 24.556], [8.107, 9.4, 22.603], [9.86, 5.561, 23.086], [4.612, 2.892, 24.188], [8.046, 10.354, 19.063], [1.264, 4.149, 20.425], [9.612, 6.448, 18.995], [9.912, 0.102, 20.887], [8.11, 6.675, 22.796], [8.302, 2.435, 19.265], [7.863, 7.62, 18.819], [1.114, 4.146, 22.606], [6.393, 5.29, 20.952], [6.108, 2.815, 20.426], [7.953, 3.426, 17.186], [9.858, 0.993, 18.901], [6.484, 1.221, 19.209], [2.862, 1.745, 24.614], [2.86, 4.186, 24.564], [0.007, 8.556, 14.89], [7.897, 4.039, 20.505], [9.856, 1.746, 24.613], [2.862, 6.996, 24.614], [9.886, 2.466, 17.134], [7.982, 3.104, 12.74], [4.619, 9.232, 20.381], [10.478, 2.911, 14.326], [6.36, 9.436, 24.561], [8.111, 1.428, 22.788], [4.611, 6.674, 22.794], [2.8, 0.084, 20.969], [9.858, 0.31, 23.087], [9.239, 1.706, 13.237], [6.359, 6.993, 24.613], [9.86, 6.996, 24.612], [4.616, 9.399, 22.601], [4.608, 4.147, 22.605], [2.86, 0.31, 23.086], [6.407, 0.134, 20.938], [5.413, 3.927, 13.094], [1.11, 1.422, 22.803], [1.111, 9.288, 20.55], [4.612, 8.144, 24.186], [9.989, 7.959, 20.319], [2.861, 9.437, 24.555], [8.11, 2.894, 24.182], [6.327, 7.857, 17.362], [4.134, 5.007, 15.971], [8.11, 4.152, 22.6], [6.365, 1.743, 24.611], [8.11, 8.144, 24.187], [9.859, 4.187, 24.557], [6.363, 0.307, 23.085], [2.922, 5.39, 20.968], [0.627, 2.434, 19.628], [4.622, 4.243, 20.479], [7.96, 8.944, 20.49], [6.222, 8.152, 20.865], [1.11, 2.896, 24.19], [10.032, 7.198, 17.152], [2.861, 5.558, 23.091], [9.855, 9.437, 24.558], [9.775, 5.055, 20.872], [1.117, 10.374, 18.853], [7.481, 1.335, 17.073], [7.074, 4.455, 13.684], [1.064, 5.567, 19.0], [2.969, 2.604, 14.747], [3.47, 3.883, 13.358], [4.655, 0.385, 19.04], [2.716, 1.279, 19.179], [4.376, 5.213, 18.639], [2.755, 8.136, 20.247], [2.701, 3.051, 11.773], [3.059, 6.685, 15.392], [2.799, 5.855, 13.018], [1.076, 9.426, 16.206], [2.785, 1.669, 17.23], [0.533, 3.551, 16.01], [7.376, 9.27, 16.368], [3.083, 2.998, 20.13], [7.393, 8.724, 12.37], [8.337, 4.881, 18.684], [1.037, 5.841, 15.102], [2.956, 6.711, 18.852], [9.878, 6.688, 15.354]]}, "structure_after_r2SCAN": {"cell_angstrom": [10.5, 10.5, 30.0], "elements": "O O O O O O O O O O Si O O Si O Si O Si Si Si O O Si O Si Si O O O O O O O O O Si Si Si Si O O O O Si Si Si Si O O O O O O Si O Si Si Si O Si Si O O O Si O O O O O O O O O Hf O O Hf O O O O Hf Hf O Hf Hf O O O O O O O Hf Hf Hf O O O Hf O O O O Hf O O O O O Hf Hf O O O O Hf O O O Hf Hf O O Hf Hf O O O Hf O Hf O O Hf Hf O Hf O Hf O O O O Te O O Sc O Sc O O O Sc O Te O Te O O O O O Sc Te", "tags": "1111110101100110011011001100011111101000000011001010110101000101010000002122121222221111211211111221122111122212122222112121221122222111112122111111111111111111111111", "positions_angstrom": [[1.12, 5.052, 10.905], [1.71, 7.664, 11.024], [9.915, 8.676, 11.628], [1.038, 10.456, 10.748], [8.861, 6.358, 11.702], [1.08, 0.538, 14.74], [4.453, 9.65, 7.148], [2.042, 7.308, 16.641], [8.537, 1.467, 6.699], [8.001, 7.631, 9.929], [2.266, 6.147, 11.367], [7.376, 3.233, 5.386], [0.946, 4.693, 7.388], [7.85, 0.164, 15.819], [5.818, 10.408, 10.879], [6.876, 3.673, 9.31], [5.668, 2.308, 6.911], [5.814, 9.117, 11.864], [10.259, 0.964, 10.436], [7.638, 4.477, 6.427], [7.439, 4.825, 10.284], [6.961, 2.13, 9.824], [7.037, 1.801, 6.171], [3.736, 7.984, 9.207], [4.804, 4.848, 16.691], [0.677, 8.856, 10.636], [4.227, 7.091, 6.8], [0.634, 2.072, 6.979], [2.06, 8.692, 7.281], [3.72, 0.15, 15.208], [0.129, 2.427, 11.217], [3.633, 5.85, 10.489], [4.849, 9.464, 13.098], [9.041, 0.618, 11.43], [8.209, 0.699, 14.326], [10.15, 5.696, 7.412], [8.492, 7.991, 11.469], [1.544, 3.213, 7.717], [5.978, 0.838, 9.558], [6.539, 0.26, 5.794], [0.088, 8.867, 9.114], [5.784, 6.479, 8.776], [7.687, 3.846, 7.925], [4.573, 2.698, 8.037], [3.922, 9.231, 14.426], [4.694, 6.932, 9.928], [0.469, 8.68, 7.532], [9.09, 5.178, 6.286], [5.366, 7.712, 11.167], [5.279, 3.87, 8.952], [5.559, 3.463, 17.171], [10.352, 9.984, 6.756], [9.384, 10.411, 16.511], [2.535, 1.277, 15.279], [9.738, 0.863, 8.886], [1.424, 3.433, 10.843], [5.798, 6.813, 7.169], [8.484, 6.059, 10.101], [4.536, 1.378, 8.993], [9.944, 0.983, 7.286], [3.575, 8.362, 7.618], [6.889, 3.583, 14.84], [6.461, 5.6, 6.34], [4.584, 8.012, 15.284], [6.073, 9.755, 7.011], [2.418, 8.653, 14.172], [9.519, 5.755, 8.905], [6.605, 8.215, 6.859], [3.15, 3.108, 7.376], [6.627, 10.364, 8.426], [1.504, 2.949, 9.305], [10.481, 7.232, 7.014], [4.188, 1.595, 22.27], [9.116, 4.824, 15.776], [0.686, 8.316, 23.66], [0.683, 9.57, 22.077], [4.442, 8.182, 18.153], [5.935, 5.731, 22.56], [6.026, 5.928, 16.472], [0.688, 6.844, 22.272], [5.934, 4.356, 24.03], [7.682, 9.572, 22.077], [9.436, 5.733, 22.56], [4.188, 3.064, 23.662], [7.618, 10.455, 18.564], [0.858, 4.275, 19.926], [9.212, 6.547, 18.556], [9.49, 0.243, 20.387], [7.685, 6.847, 22.27], [7.888, 2.535, 18.817], [7.455, 7.684, 18.383], [0.689, 4.318, 22.08], [5.965, 5.436, 20.42], [5.667, 2.962, 19.884], [7.61, 3.526, 16.722], [9.438, 1.114, 18.451], [6.052, 1.353, 18.667], [2.438, 1.917, 24.088], [2.435, 4.358, 24.038], [-0.368, 8.625, 14.479], [7.456, 4.161, 20.007], [9.431, 1.918, 24.087], [2.438, 7.168, 24.088], [9.533, 2.579, 16.71], [7.947, 3.158, 12.413], [4.208, 9.378, 19.872], [10.358, 3.05, 14.083], [5.935, 9.608, 24.035], [7.686, 1.6, 22.261], [4.186, 6.846, 22.268], [2.379, 0.229, 20.461], [9.433, 0.482, 22.561], [9.162, 1.775, 13.028], [5.934, 7.165, 24.087], [9.436, 7.168, 24.086], [4.192, 9.571, 22.075], [4.183, 4.319, 22.079], [2.435, 0.482, 22.56], [5.97, 0.291, 20.414], [5.367, 4.075, 12.58], [0.685, 1.594, 22.277], [0.7, 9.394, 20.05], [4.187, 8.316, 23.66], [9.588, 8.09, 19.838], [2.436, 9.609, 24.029], [7.686, 3.066, 23.656], [5.945, 7.878, 16.934], [3.836, 4.968, 15.383], [7.686, 4.324, 22.074], [5.94, 1.915, 24.084], [7.685, 8.316, 23.661], [9.434, 4.359, 24.031], [5.938, 0.479, 22.559], [2.514, 5.555, 20.424], [0.213, 2.552, 19.171], [4.206, 4.381, 19.96], [7.548, 9.074, 19.998], [5.808, 8.31, 20.381], [0.686, 3.068, 23.664], [9.631, 7.312, 16.714], [2.437, 5.73, 22.564], [9.431, 9.609, 24.032], [9.352, 5.219, 20.369], [0.693, 10.484, 18.375], [7.124, 1.415, 16.619], [6.998, 4.535, 13.254], [0.642, 5.641, 18.478], [2.799, 2.527, 14.371], [3.518, 3.969, 13.314], [4.221, 0.51, 18.509], [2.27, 1.406, 18.727], [3.961, 5.261, 18.064], [2.342, 8.28, 19.743], [2.701, 3.171, 11.714], [2.693, 6.754, 14.914], [2.709, 5.887, 12.906], [0.632, 9.514, 15.812], [2.178, 1.748, 16.77], [0.25, 3.747, 15.754], [6.98, 9.32, 15.931], [2.657, 3.144, 19.634], [7.35, 8.728, 12.332], [7.934, 4.982, 18.207], [0.641, 5.93, 14.673], [2.584, 6.816, 18.377], [9.496, 6.78, 14.928]]}, "run_times": ["melt and quench of 2 cells with the learned potential PET-MAD, 64 runs (166 atoms): 2,055 to 4,814 s each on 4 vCPUs (AMD EPYC, Intel Xeon).", "r²SCAN relaxation, 128 runs (166 atoms): 116 to 928 s each on 16 vCPUs (AMD EPYC, Intel Xeon).", "HSE06 single point, 4 runs (166 atoms): 445 to 542 s each on 16 vCPUs (AMD EPYC)."]}